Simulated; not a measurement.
{"formula": "C2H9MnNO7P2", "space_group": "Cc", "property": "band gap", "method": {"name": "HSE06, without phonons or spin–orbit coupling", "program": "dft"}, "notes": ["Whether the gap is direct is judged in the zone of the magnetic cell, which is twice as large as the crystal's primitive cell and folds its bands.", "Excitations within a partly filled d shell can absorb light far below this gap.", "The remaining notes are on the crystal's structure and ground state.", "r²SCAN+U+rVV10 can choose the wrong magnetic order, or give one to a crystal that really has none."], "structure": {"cell": {"a": 6.696, "b": 8.768, "c": 12.903, "beta": 95.43}, "sites": [["N", "4a", 0.0035, 0.2355, 0.0003], ["H", "4a", 0.0282, 0.2159, 0.9222], ["H", "4a", 0.096, 0.3251, 0.0239], ["H", "4a", 0.1457, 0.1339, 0.777], ["H", "4a", 0.2125, 0.0691, 0.0421], ["H", "4a", 0.2701, 0.1223, 0.4456], ["H", "4a", 0.2817, 0.1623, 0.5812], ["H", "4a", 0.4165, 0.2927, 0.8689], ["H", "4a", 0.4189, 0.3091, 0.2582], ["H", "4a", 0.4601, 0.4925, 0.5464], ["Mn", "4a", 0.1028, 0.4615, 0.743], ["C", "4a", 0.0659, 0.1004, 0.0648], ["C", "4a", 0.2944, 0.2117, 0.5044], ["P", "4a", 0.0999, 0.3568, 0.4794], ["P", "4a", 0.1094, 0.8563, 0.7036], ["O", "4a", 0.0537, 0.2178, 0.7922], ["O", "4a", 0.0534, 0.4271, 0.5805], ["O", "4a", 0.1608, 0.469, 0.4004], ["O", "4a", 0.1865, 0.3079, 0.2052], ["O", "4a", 0.2696, 0.0296, 0.2465], ["O", "4a", 0.4123, 0.2431, 0.9393], ["O", "4a", 0.4148, 0.3729, 0.7553]], "relaxed_in": "r²SCAN+U+rVV10 (U = 1.7 eV on Mn)", "starting_structure": "a measured one from the Crystallography Open Database"}, "values": {"band_gap_eV": 5.68, "gap_type": "direct", "least_direct_gap_eV": 5.68, "sizes_of_the_largest_moments_within_atomic_spheres_μB": {"Mn": 4.25}}, "ground_state": {"method": "r²SCAN+U+rVV10", "program": "dft", "energy_above_hull_meV_per_atom": 96, "band_gap_eV": 4.52, "magnetic_order": "antiferromagnetic"}, "notes_on_the_results": {"on_the_method": {"known_error": "We have no test on such salts of divalent manganese, and in our tests on ten ionic halides without moments, to which it gave 4 to 6 eV, HSE06 was 1.1 to 2.6 eV narrower than the measured band gap."}}, "run_times": {"this_property": ["HSE06 single point with band energies (88 atoms, 8 k-points, bands at 4 k-points, spin-polarised): 92 s on 32 vCPUs (AMD EPYC)."]}}